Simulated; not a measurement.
{"material": "R32 Ni₃Se₂(10-11) on P2₁/m ZrTe₃(001)", "family": "joints between two conductors", "design": {"substrate": "ZrTe3", "film": "Ni3Se2", "fit": 1}, "method": "One abrupt interface between two stoichiometric slabs in vacuum, at 0 K, with the film strained to the substrate. Indices are on the axes of each space group's standard setting. Each crystal was relaxed beforehand in r²SCAN+rVV10 in VASP. The learned potential PET-MAD ranked its faces and endings, and with D3 chose the arrangement, and but for magnetic metals and some other magnets set the film's thinning and inner displacements and each slab's far face, which DFT holds as they are. r²SCAN+rVV10 in our DFT code (PAW, 480 eV, dipole correction) relaxed up to 6 Å on each side of the interface, and the same atoms of each slab alone, for up to three pairs of endings. The values are those of the pair with the highest work of separation less the cost of its two cuts, which is the potential's less what the bare slabs gain in DFT.", "check_against_measurements": {"summary": "The works were compared with published values for 30 pairs. The 6 pairs of solid elements, whose values rest on estimated surface energies, were 0.27 J/m² off (root mean square), but the 24 of a metal on a carbide, nitride or boride, mostly measured as liquid drops and then raised by 28% (the median by which the solid metals' calculated surface energies exceed their liquids' measured surface tensions), were 1.3 J/m² too high on average, and their differences hardly beat predicting none (1.15 against 1.26 J/m²). The work functions of 41 faces, nearly all of elements, were 0.31 eV off, and 0.11 eV too low on average. Works between other compounds, and the distance, are unchecked. About a fifth of the library was added after this comparison: most of its magnets, ordered alloys and semimetals, every crystal of over 24 atoms, and those with Pr, Nd or a noble gas.", "properties": {"work of separation": {"bar": "missed, with an error in a change of 1.18 J/m², against a bar of 0.45 and 1.44 for predicting no change", "least_change_taken_as_resolved": "1.45 J/m²"}, "contact potential": {"bar": "missed, with an error in a change of 0.41 eV, against a bar of 0.30 and 0.82 for predicting no change", "least_change_taken_as_resolved": "0.45 eV"}}}, "warnings": ["Nothing tests how far the two crystals would react in time, or whether this interface could be grown. Other faces, endings or oxygen contents can give very different values."], "substrate": {"formula": "ZrTe3", "space_group": "P2_1/m", "lattice_lengths_A": [5.916, 3.972, 10.22], "face": "(001)", "cells_in_the_ending": 1, "outer_planes_before_relaxing": "Te₂, Zr at 1.7 Å, Te at 2.9 Å", "on_the_relaxed_bare_face": "each element's outermost atom lies at a depth of 0.0 Å for Te and 1.7 Å for Zr", "bare_work_function_eV": 4.86}, "film": {"formula": "Ni3Se2", "space_group": "R32", "lattice_lengths_A": [5.96, 5.96, 7.173], "face": "(10-11)", "cells_in_the_ending": 1, "outer_planes_before_relaxing": "NiSe, Ni at 1.1 Å, NiSe at 2.1 Å", "on_the_relaxed_bare_face": "each element's outermost atom lies at a depth of 0.0 Å for Se and 0.3 Å for Ni", "note": "The lattice lengths are the unstrained crystal's, and the bare levels the strained film's.", "bare_work_function_eV": 4.64}, "fit": "4 cells of Ni₃Se₂(10-11) on 3 of ZrTe₃(001), with [10-1-2] along [100], in 70.5 Å² and 108 atoms; the film is strained by +0.4% and +0.0% in the plane and −0.1% along its normal", "values": {"work_of_separation_J_per_m2": 0.54, "shortest_distance_across_A": 2.61, "contact_potential_eV": -0.22}, "standard_errors": {}, "definitions": {"work_of_separation_J_per_m2": "The energy to part the interface into two relaxed slabs, with the film still strained.", "shortest_distance_across_A": "The shortest distance between an atom of the substrate and one of the film.", "contact_potential_eV": "The film's work function less the substrate's, on the bare faces that join."}, "search": ["the learned potential PET-MAD, with D3's dispersion, relaxed 32 placings, and has a work of separation of 0.69 J/m² for this one", "ZrTe₃ ends, before relaxing and in one cell of its face, in Te₂, Zr at 1.7 Å, Te at 2.9 Å", "Ni₃Se₂ ends, before relaxing and in one cell of its face, in NiSe, Ni at 1.1 Å, NiSe at 2.1 Å", "Ni₃Se₂ is chiral, and the search may have laid it in either hand"], "other_endings": [], "bonding": "shortest distance across 2.61 Å (Ni–Te, the film's atom first); contacts within 1.17 times their covalent radii and 0.7 Å of both atoms' shortest: Ni–Te 4.3 per nm² at 2.61–2.73 Å", "structure": {"cell_A": [[0.0, 5.916, 0.0], [-11.915, 0.0, 0.0], [0.0, 0.0, 44.8]], "symbols": "Te Te Zr Te Te Zr Te Te Te Te Zr Te Te Zr Te Te Te Te Zr Te Te Zr Te Te Te Te Zr Te Te Zr Te Te Te Te Zr Te Te Zr Te Te Te Te Zr Te Te Zr Te Te Se Ni Ni Ni Se Se Ni Ni Ni Se Se Ni Ni Ni Se Se Ni Ni Ni Se Se Ni Ni Ni Se Se Ni Ni Ni Se Se Ni Ni Ni Se Se Ni Ni Ni Se Se Ni Ni Ni Se Se Ni Ni Ni Se Se Ni Ni Ni Se Se Ni Ni Ni Se", "substrate_atoms": 48, "positions_from_the_learned_potential_A": [[-6.95, 1.0, 7.28], [-6.95, 3.79, 7.33], [-4.96, 2.37, 9.0], [-4.96, 5.34, 10.14], [-6.95, 2.37, 11.2], [-6.95, 5.33, 12.34], [-4.96, 3.91, 14.0], [-4.96, 0.79, 14.08], [-6.95, 2.37, 17.38], [-6.95, 5.16, 17.45], [-4.96, 3.75, 19.12], [-4.94, 0.82, 20.28], [-6.95, 3.72, 21.31], [-6.96, 0.76, 22.43], [-4.92, 5.16, 23.87], [-5.13, 2.0, 24.43], [-2.98, 1.0, 7.28], [-2.98, 3.79, 7.33], [-0.99, 2.37, 9.0], [-0.99, 5.34, 10.14], [-2.98, 2.37, 11.2], [-2.98, 5.33, 12.34], [-0.99, 3.91, 14.0], [-0.99, 0.79, 14.08], [-2.98, 2.37, 17.38], [-2.98, 5.16, 17.45], [-0.99, 3.75, 19.12], [-1.0, 0.81, 20.28], [-2.98, 3.75, 21.35], [-2.94, 0.87, 22.49], [-1.06, 5.28, 24.1], [-0.81, 2.27, 24.25], [-10.92, 1.0, 7.28], [-10.92, 3.79, 7.33], [-8.94, 2.37, 9.0], [-8.94, 5.34, 10.14], [-10.92, 2.37, 11.2], [-10.92, 5.33, 12.34], [-8.94, 3.91, 14.0], [-8.94, 0.79, 14.08], [-10.92, 2.37, 17.38], [-10.92, 5.16, 17.45], [-8.94, 3.75, 19.12], [-8.95, 0.76, 20.25], [-10.93, 3.74, 21.31], [-10.93, 0.75, 22.46], [-8.91, 5.28, 24.27], [-8.94, 2.27, 23.91], [-11.34, 1.74, 37.52], [-0.28, 3.88, 37.21], [-0.89, 0.23, 36.37], [-9.0, 5.31, 35.28], [-11.28, 4.69, 35.26], [-11.26, 1.56, 33.23], [-0.09, 3.83, 33.21], [-0.86, 0.13, 32.17], [-9.02, 5.31, 31.11], [-11.26, 4.61, 31.09], [-11.27, 1.56, 28.99], [-0.06, 3.8, 29.01], [-0.86, 0.09, 27.97], [-0.26, 2.36, 26.86], [-11.27, 4.54, 26.91], [-5.38, 1.74, 37.52], [-6.24, 3.88, 37.21], [-6.85, 0.23, 36.37], [-3.04, 5.31, 35.28], [-5.32, 4.69, 35.26], [-5.3, 1.56, 33.23], [-6.04, 3.83, 33.21], [-6.81, 0.13, 32.17], [-3.07, 5.3, 31.14], [-5.31, 4.6, 31.09], [-5.31, 1.53, 29.08], [-6.06, 3.78, 29.04], [-6.79, 0.09, 27.96], [-5.97, 2.3, 26.89], [-5.29, 4.54, 26.98], [-2.4, 4.7, 37.52], [-3.26, 0.92, 37.21], [-3.87, 3.19, 36.37], [-0.06, 2.36, 35.28], [-2.34, 1.73, 35.26], [-2.32, 4.52, 33.23], [-3.06, 0.87, 33.21], [-3.83, 3.09, 32.17], [-0.08, 2.35, 31.11], [-2.31, 1.66, 31.12], [-2.3, 4.47, 29.1], [-3.06, 0.83, 29.11], [-3.82, 3.03, 28.04], [-3.11, 5.24, 27.08], [-2.43, 1.51, 26.98], [-8.36, 4.7, 37.52], [-9.21, 0.92, 37.21], [-9.83, 3.19, 36.37], [-6.02, 2.36, 35.28], [-8.3, 1.73, 35.26], [-8.28, 4.52, 33.23], [-9.02, 0.87, 33.21], [-9.79, 3.09, 32.17], [-6.06, 2.35, 31.14], [-8.29, 1.65, 31.08], [-8.31, 4.52, 29.0], [-9.01, 0.86, 29.0], [-9.78, 3.06, 27.9], [-9.06, 5.37, 26.85], [-8.21, 1.64, 26.94]], "relaxed_positions_A": [[-6.95, 1.0, 7.28], [-6.95, 3.79, 7.33], [-4.96, 2.37, 9.0], [-4.96, 5.34, 10.14], [-6.95, 2.37, 11.2], [-6.95, 5.33, 12.34], [-4.96, 3.91, 14.0], [-4.96, 0.79, 14.08], [-6.95, 2.37, 17.38], [-6.95, 5.16, 17.45], [-4.96, 3.75, 19.12], [-4.94, 0.82, 20.26], [-6.95, 3.74, 21.3], [-6.96, 0.77, 22.41], [-4.91, 5.21, 23.87], [-5.13, 2.0, 24.47], [-2.98, 1.0, 7.28], [-2.98, 3.79, 7.33], [-0.99, 2.37, 9.0], [-0.99, 5.34, 10.14], [-2.98, 2.37, 11.2], [-2.98, 5.33, 12.34], [-0.99, 3.91, 14.0], [-0.99, 0.79, 14.08], [-2.98, 2.37, 17.38], [-2.98, 5.16, 17.45], [-0.99, 3.75, 19.12], [-1.0, 0.8, 20.25], [-2.97, 3.75, 21.33], [-2.94, 0.87, 22.44], [-1.04, 5.3, 24.06], [-0.82, 2.23, 24.24], [-10.92, 1.0, 7.28], [-10.92, 3.79, 7.33], [-8.94, 2.37, 9.0], [-8.94, 5.34, 10.14], [-10.92, 2.37, 11.2], [-10.92, 5.33, 12.34], [-8.94, 3.91, 14.0], [-8.94, 0.79, 14.08], [-10.92, 2.37, 17.38], [-10.92, 5.16, 17.45], [-8.94, 3.75, 19.12], [-8.94, 0.76, 20.23], [-10.92, 3.74, 21.3], [-10.91, 0.76, 22.43], [-8.9, 5.3, 24.31], [-8.95, 2.26, 23.89], [-11.35, 1.76, 37.57], [-0.29, 3.9, 37.25], [-0.91, 0.26, 36.42], [-9.01, 5.34, 35.33], [-11.29, 4.71, 35.3], [-11.27, 1.59, 33.28], [-0.1, 3.85, 33.25], [-0.87, 0.16, 32.21], [-9.03, 5.32, 31.16], [-11.27, 4.62, 31.13], [-11.28, 1.56, 29.04], [-0.07, 3.79, 29.06], [-0.88, 0.08, 28.04], [-0.26, 2.34, 26.91], [-11.29, 4.53, 26.94], [-5.4, 1.76, 37.57], [-6.25, 3.9, 37.25], [-6.87, 0.26, 36.42], [-3.06, 5.34, 35.33], [-5.33, 4.71, 35.3], [-5.32, 1.59, 33.28], [-6.06, 3.85, 33.25], [-6.83, 0.16, 32.21], [-3.08, 5.31, 31.2], [-5.32, 4.62, 31.14], [-5.33, 1.53, 29.13], [-6.06, 3.78, 29.09], [-6.81, 0.09, 28.02], [-6.0, 2.3, 26.97], [-5.31, 4.54, 27.03], [-2.42, 4.72, 37.57], [-3.27, 0.94, 37.25], [-3.89, 3.21, 36.42], [-0.08, 2.38, 35.33], [-2.36, 1.76, 35.3], [-2.34, 4.55, 33.28], [-3.08, 0.9, 33.25], [-3.85, 3.11, 32.21], [-0.08, 2.37, 31.16], [-2.33, 1.67, 31.17], [-2.3, 4.46, 29.17], [-3.08, 0.83, 29.16], [-3.83, 3.02, 28.09], [-3.14, 5.23, 27.17], [-2.44, 1.49, 27.03], [-8.37, 4.72, 37.57], [-9.23, 0.94, 37.25], [-9.84, 3.21, 36.42], [-6.04, 2.38, 35.33], [-8.31, 1.76, 35.3], [-8.3, 4.55, 33.28], [-9.03, 0.9, 33.25], [-9.8, 3.11, 32.21], [-6.07, 2.37, 31.19], [-8.31, 1.67, 31.13], [-8.32, 4.52, 29.06], [-9.03, 0.86, 29.06], [-9.8, 3.06, 27.97], [-9.07, 5.35, 26.92], [-8.24, 1.62, 27.0]], "largest_force_eV_per_A": 0.028}, "run_times": ["structure search with the learned potential PET-MAD and D3 (108 atoms): 195 s on 16 vCPUs (AMD EPYC).", "r²SCAN+rVV10 relaxation of a slab in our DFT code, 3 runs (48 to 108 atoms): 68 to 551 s each on 16 vCPUs (AMD EPYC, Intel Xeon).", "r²SCAN+rVV10 single point of a slab in our DFT code, 3 runs (48 to 108 atoms): 41 to 502 s each on 16 vCPUs (AMD EPYC, Intel Xeon)."]}